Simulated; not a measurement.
{"formula": "BeS", "space_group": "P6_3mc", "property": "spin–orbit splittings at the band edges", "method": {"name": "r²SCAN with spin–orbit coupling", "program": "dft", "known_error": "In our tests on 11 semiconductors with no atom heavier than tellurium, r²SCAN's split-off energies were typically 5% under the measured ones (in Carrier and Wei, arXiv:cond-mat/0403409), while its gaps are usually too narrow, and its spin splittings have had only one test against measurement (Sakano et al., arXiv:1205.3005)."}, "notes": ["The bands, and so the gap, were made self-consistent with spin–orbit coupling, with no atom moved.", "The remaining notes are on the crystal's structure and ground state.", "The gap in r²SCAN is typically 20 to 30% too narrow, by our tests."], "values": {"r²SCAN_gap_without_the_coupling_eV": 3.7, "r²SCAN_gap_with_the_coupling_eV": 3.67, "valence_top_at": "Γ", "conduction_bottom_at": "M", "valence_spin_splitting_meV": 0, "valence_spin_splitting_coefficient_α_eV_Å": "under 0.05", "conduction_spin_splitting_meV": 0, "conduction_spin_splitting_coefficient_α_eV_Å": "under 0.05"}, "measured": ["Measured on BeS (F-43m): band gap 5.5 eV."], "structure": {"cell": {"a": 3.442, "c": 39.384}, "sites": [["Be", "2a", 0, 0, 0], ["Be", "2a", 0, 0, 0.2141], ["Be", "2b", "1/3", "2/3", 0.0714], ["Be", "2b", "1/3", "2/3", 0.2855], ["Be", "2b", "1/3", "2/3", 0.4286], ["Be", "2b", "1/3", "2/3", 0.6427], ["Be", "2b", "1/3", "2/3", 0.857], ["S", "2a", 0, 0, 0.0535], ["S", "2a", 0, 0, 0.2676], ["S", "2b", "1/3", "2/3", 0.1249], ["S", "2b", "1/3", "2/3", 0.339], ["S", "2b", "1/3", "2/3", 0.4822], ["S", "2b", "1/3", "2/3", 0.6963], ["S", "2b", "1/3", "2/3", 0.9107]], "relaxed_in": "r²SCAN", "starting_structure": "a guess, made by putting other elements into another crystal's structure, and relaxing or resizing it with learned potentials"}, "ground_state": {"method": "r²SCAN", "program": "dft", "energy_above_hull_meV_per_atom": 0, "magnetic_order": "none"}, "notes_on_the_results": {"notes": ["Without the coupling, neither edge is a threefold level that lies clear of the other bands, so no split-off energy is given.", "Spins at the valence edge: the band's two branches lie within 1 meV of each other. Near Γ they have no splitting that is linear in k, or one with a coefficient under 0.05 eV Å.", "Spins at the conduction edge: the band's two branches lie within 1 meV of each other. Near M they have no splitting that is linear in k, or one with a coefficient under 0.05 eV Å."]}, "run_times": {"this_property": ["r²SCAN+SOC single point with band energies (28 atoms, 49 k-points, with a search for the band edges): 3.0 min on 16 vCPUs (AMD EPYC)."]}}